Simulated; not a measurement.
{"formula": "In2Se3", "space_group": "Imm2", "property": "point defect", "of": {"defect": "interstitial Se"}, "method": {"name": "r²SCAN+rVV10 supercell at one k-point, searched from several starting structures in PBEsol, corrected for its size, and set against HSE06's band edges", "program": "VASP 6.6.1, with our DFT code for the band edges and the permittivity, and pydefect 0.10.1 for the correction"}, "notes": ["Charges from 0 to −2 were calculated, in a supercell of 50 atoms whose images lie 12.3 Å apart. There, at one mean-value k-point, away from Γ, VASP relaxed eleven defect structures with PBEsol, and then, with r²SCAN+rVV10, the best at each charge that the defect held. A relaxation stops, often at its first step in the second functional, once it is predicted to gain under 4 meV more in the first or 8 meV in the second, and that gain is counted. One that runs out of steps may have up to 50 meV left. The size correction (after Kumagai and Oba) uses a static permittivity of 9.5 to 16.2 by axis.", "Only its likeliest places were calculated, so a lower one may have been missed. Only the nearest neighbours are listed, so longer bonds may be left out."], "caution": "Some of these results are doubtful; see the notes after them.", "values": {"host_band_gap_eV": 1.13, "stable_charges": [0], "further_charges_may_be_stable": true, "transition_levels": [], "formation_energy_with_fermi_level_at_valence_band_top_eV": {"0": 0.9, "-1": 2.82}, "formation_energy_with_fermi_level_in_mid_gap_eV": 0.9, "growth_for_these_energies": {"favours_the_defect": "most", "chemical_potentials_from_elements_at_0_K_eV": {"Se": 0.0}, "in_equilibrium_with": ["elemental Se"]}, "opposite_growth": {"chemical_potentials_from_elements_at_0_K_eV": {"Se": -0.57}, "in_equilibrium_with": ["solid In₁₁Se₁₆ (structure by analogy)"], "adds_to_formation_energy_eV": 0.57}}, "structure": {"cell": {"a": 4.084, "b": 12.31, "c": 5.777}, "sites": [["In", "4d", 0, 0.1584, 0], ["Se", "2a", 0, 0, 0.2767], ["Se", "4d", 0, 0.3473, 0.2102]], "relaxed_in": "r²SCAN+rVV10", "starting_structure": "a guess, made by putting other elements into another crystal's structure, and relaxing or resizing it with learned potentials"}, "ground_state": {"method": "r²SCAN+rVV10", "program": "our DFT code", "energy_above_hull_meV_per_atom": 14, "magnetic_order": "none"}, "notes_on_the_results": {"notes": ["Aligned by the mean electrostatic potential, HSE06's valence-band top lies 0.32 eV below r²SCAN+rVV10's, and its conduction-band bottom 0.19 eV above r²SCAN+rVV10's, whose gap is 0.62 eV with the supercell's settings. Unless it is said below, a deep level stays put while those edges move, so its depth changes by that edge's shift.", "The defect is neutral at every Fermi level, with no level in the gap.", "At a charge of 0, it has 2 In at 2.65 to 2.68 Å and 2 Se at 2.72 to 3.17 Å, and one Se atom has moved 1.5 Å away from it.", "No run was made at a positive charge, since the search stops where PBEsol shows no level of the defect's own for more holes, so such a state isn't ruled out.", "With the Fermi level at the valence-band top, the formation energy is 4.40 eV at a charge of −2. By these runs that charge is never stable, and in a larger cell the defect may not keep it.", "The remaining notes are on the crystal's structure and ground state.", "The crystal lies 14 meV per atom above another structure of this formula, one built by analogy with a form of In₂S₃, in space group I4_1/amd.", "Another structure of this formula, a measured one (COD 2106380) in space group P6_1, lies 10 meV per atom below the crystal.", "At its size, the gap in r²SCAN+rVV10 is typically 20 to 40% too narrow, by our tests, and can be under half the real one."], "on_the_method": {"known_error": "This sort of defect wasn't checked systematically, but donors' levels deeper than 0.1 eV were 0.4 eV from measured ones on average, and anion vacancies' 0.6 eV; formation energies were 0.5 eV off for Schottky and Frenkel pairs, nearly all in halides, and a like calculation of neutral oxygen vacancies was 0.8 eV off."}}, "run_times": {"this_property": ["Our DFT code, r²SCAN single point, 2 runs (5 atoms): 4 s (64 k-points) and 12 s (243 k-points) on 4 vCPUs.", "Our DFT code, r²SCAN single point with band energies, 2 runs (5 atoms, 144 k-points): 8 s (bands at 8 k-points) and 21 s (bands at 163 k-points) on 4 vCPUs.", "Our DFT code, HSE06 single point with band energies (5 atoms, 135 k-points, bands at 1 k-point): 65 s on 16 vCPUs (Intel Xeon).", "Our DFT code, r²SCAN single point with band energies (5 atoms, 135 k-points, bands at 4 k-points): 9 s on 4 vCPUs (Intel Xeon).", "Our DFT code, r²SCAN DFPT Γ-point phonons, permittivity and Born charges with their ground state (5 atoms, 243 k-points, further k-points of its own for the field's response): 67 s on 16 vCPUs (Intel Xeon).", "pydefect, finite-size charge corrections, 7 runs: 2 to 4 s each on 4 vCPUs, summing to 18 s.", "Its runs, timed or not, include those on the perfect crystal, and any on an element, but not those behind its hull of competing phases."]}}